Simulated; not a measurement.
{"formula": "Fe3Zn22", "space_group": "C2/m", "property": "electric field gradients and quadrupole couplings", "method": {"name": "r²SCAN", "program": "dft", "known_error": "In our tests on 74 crystals, none a known magnet or with a U, 83 quadrupole couplings lay typically 10% from the measured ones, but small ones can be far off, and in four salts with nearly degenerate d orbitals Fe's Mössbauer splittings were mostly 1.6 to 3 times too large."}, "notes": ["The gradients are for atoms at rest. Vzz is the tensor's principal value of largest size. A coupling is the size of eQVzz/h, for the isotope's tabulated quadrupole moment Q (Stone, IAEA, INDC(NDS)-0833, 2021). A site's number counts its element's sites in the structure's order.", "The gradients are those of the magnetic state, whose order, uneven filling of the orbitals or slight distortion can give a site a gradient or an asymmetry that the structure's symmetry forbids. Where it makes a site's atoms differ, the largest is given. An NQR line leaves out the hyperfine field of that order, which would split it.", "The remaining notes are on the crystal's structure and ground state.", "r²SCAN puts the magnetic metals Cr, Fe and Co too low in energy beside many of their compounds, so one that has been made can seem unstable, most of all where that element is among its competing phases.", "r²SCAN can give a metal moments that are too large, or that the real one lacks, and can choose the wrong order."], "caution": "Some of these results are doubtful; see the notes after them.", "structure": {"cell": {"a": 13.061, "b": 7.496, "c": 7.616, "beta": 110.29}, "sites": [["Fe", "2a", 0, 0, 0], ["Fe", "4i", 0.3485, 0, 0.5604], ["Zn", "4h", 0, 0.318, 0.5], ["Zn", "4i", 0.0228, 0, 0.676], ["Zn", "4i", 0.1733, 0, 0.2849], ["Zn", "4i", 0.3146, 0, 0.8767], ["Zn", "4i", 0.3584, 0, 0.2275], ["Zn", "8j", 0.0451, 0.2919, 0.188], ["Zn", "8j", 0.1577, 0.1796, 0.9673], ["Zn", "8j", 0.1929, 0.1877, 0.5977]], "relaxed_in": "r²SCAN", "starting_structure": "a guess, made by putting other elements into another crystal's structure, and relaxing or resizing it with learned potentials"}, "values": {"sites": {"Fe1": {"Vzz_1e21_V_per_m2": 3.26, "asymmetry": 0.59}, "Fe2": {"Vzz_1e21_V_per_m2": -2.67, "asymmetry": 0.87}, "Zn1": {"Vzz_1e21_V_per_m2": -5.1, "asymmetry": 0.68, "Vzz_axis": "at 34° to its shortest bond (to Zn)", "isotope": "67Zn", "quadrupole_coupling_size_MHz": 15.0, "highest_NQR_line_MHz": 4.19}, "Zn2": {"Vzz_1e21_V_per_m2": -5.9, "asymmetry": 0.36, "Vzz_axis": "along c (towards a neighbouring Fe)", "isotope": "67Zn", "quadrupole_coupling_size_MHz": 17.4, "highest_NQR_line_MHz": 5.09}, "Zn3": {"Vzz_1e21_V_per_m2": -9.54, "asymmetry": 0.38, "Vzz_axis": "towards a neighbouring Fe", "isotope": "67Zn", "quadrupole_coupling_size_MHz": 28.1, "highest_NQR_line_MHz": 8.22}, "Zn4": {"Vzz_1e21_V_per_m2": -4.72, "asymmetry": 0.51, "Vzz_axis": "towards a neighbouring Fe", "isotope": "67Zn", "quadrupole_coupling_size_MHz": 13.9, "highest_NQR_line_MHz": 3.99}, "Zn5": {"Vzz_1e21_V_per_m2": -5.9, "asymmetry": 0.0, "Vzz_axis": "along c (along its bonds to Fe and Zn)", "isotope": "67Zn", "quadrupole_coupling_size_MHz": 17.4, "highest_NQR_line_MHz": 5.22}, "Zn6": {"Vzz_1e21_V_per_m2": -8.3, "asymmetry": 0.48, "Vzz_axis": "towards a neighbouring Fe", "isotope": "67Zn", "quadrupole_coupling_size_MHz": 24.5, "highest_NQR_line_MHz": 7.05}, "Zn7": {"Vzz_1e21_V_per_m2": -5.86, "asymmetry": 0.57, "Vzz_axis": "towards a neighbouring Fe", "isotope": "67Zn", "quadrupole_coupling_size_MHz": 17.3, "highest_NQR_line_MHz": 4.91}, "Zn8": {"Vzz_1e21_V_per_m2": -5.58, "asymmetry": 0.71, "Vzz_axis": "at 30° to its shortest bond (to Zn)", "isotope": "67Zn", "quadrupole_coupling_size_MHz": 16.5, "highest_NQR_line_MHz": 4.57}}}, "ground_state": {"method": "r²SCAN", "program": "dft", "energy_above_hull_meV_per_atom": 11, "magnetic_order": "ferromagnetic"}, "notes_on_the_results": {"notes": ["At Fe1 and Fe2, a coarser mesh of k-points may change the gradient by up to a quarter, or by 0.04 × 10²¹ V/m² where it is small.", "Where the asymmetry is near 1, Vzz's sign and axis say little."]}, "run_times": {"this_property": ["r²SCAN single point with electric field gradients, 2 runs (25 atoms, spin-polarised): 3.1 min (180 k-points) and 5.0 min (294 k-points) on 16 vCPUs (Intel Xeon)."]}}